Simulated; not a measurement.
{"material": "amorphous Ag₂₀Ge₁₉Si₁₁S₅₀", "nominal_atomic_percent": {"Ag": 20.0, "Ge": 19.0, "S": 50.0, "Si": 11.0}, "how_its_cells_were_made": "The learned potential PET-MAD-S 1.6 cooled 6 melts of about 100 atoms (starting temperature 1600 to 1900 K) at 18 to 21 K/ps, under 1 GPa and with its pressure corrected to DFT's, to 45% of their starting temperature, and then to 300 K in a few ps. VASP, in r²SCAN+rVV10 without spin, then relaxed each glass's atoms and volume at 0 K. The melts were cooled under a load, which was chosen to bring six trial glasses near their measured densities. So fast a quench leaves more disorder than a real glass has, and the composition may really crystallise or unmix.", "cell": "Number 6 of 6. One cell's values scatter about the glass's.", "atoms_in_the_cell": {"Ag": 20, "Ge": 19, "S": 50, "Si": 11}, "structure": {"method": "A learned potential's quench, last relaxed in r²SCAN+rVV10 by our DFT code.", "cubic_cell_side_angstrom": 12.934, "positions_angstrom": {"Ag": [[2.08, 5.37, 12.08], [2.45, 9.9, 10.73], [3.59, 1.67, 4.04], [4.7, 7.27, 6.58], [3.49, 2.77, 12.54], [1.91, 8.34, 5.5], [0.76, 2.43, 3.07], [6.91, 1.72, 10.04], [7.13, 3.91, 11.86], [11.51, 0.38, 7.61], [6.35, 2.87, 1.66], [8.95, 9.2, 3.75], [3.95, 11.14, 7.77], [12.39, 5.95, 10.43], [9.5, 3.51, 4.76], [12.78, 2.49, 9.25], [6.77, 3.54, 5.04], [7.1, 0.88, 3.6], [10.33, 12.84, 11.93], [2.71, 3.7, 5.73]], "Ge": [[10.2, 3.56, 1.05], [4.88, 10.69, 10.63], [1.42, 0.58, 8.88], [4.19, 2.18, 7.15], [1.44, 1.22, 12.13], [12.02, 4.08, 12.29], [11.27, 10.17, 4.26], [1.58, 6.35, 8.9], [7.94, 5.39, 3.62], [7.72, 0.76, 7.73], [4.72, 11.08, 5.33], [5.44, 12.53, 2.11], [9.76, 6.7, 6.61], [9.58, 0.63, 3.1], [1.02, 5.77, 2.9], [6.64, 9.01, 7.51], [3.12, 9.08, 2.5], [5.93, 12.82, 11.51], [8.47, 11.83, 6.21]], "S": [[3.19, 6.63, 2.09], [0.7, 12.17, 7.03], [0.1, 7.94, 2.49], [6.12, 8.77, 11.87], [10.46, 12.31, 5.1], [11.47, 7.43, 12.36], [0.27, 11.2, 3.61], [9.95, 12.5, 9.45], [6.1, 1.32, 6.0], [6.38, 10.84, 8.88], [1.84, 7.93, 12.22], [12.16, 1.84, 11.67], [5.53, 3.55, 8.53], [3.63, 12.18, 3.6], [7.25, 7.26, 8.93], [3.9, 6.74, 8.95], [5.6, 10.15, 1.85], [8.91, 9.05, 1.23], [10.98, 2.52, 2.94], [9.15, 9.83, 7.21], [0.75, 4.25, 1.05], [8.44, 6.32, 11.82], [1.29, 12.25, 10.76], [12.05, 9.66, 9.29], [9.31, 9.55, 10.88], [10.54, 12.2, 1.5], [12.42, 9.03, 5.99], [12.75, 10.5, 0.03], [0.34, 2.73, 5.59], [7.12, 10.96, 4.63], [1.13, 0.45, 1.41], [6.4, 6.1, 2.08], [9.82, 5.77, 2.04], [8.4, 2.4, 0.52], [2.15, 4.09, 9.66], [4.36, 0.3, 0.23], [1.41, 5.87, 6.57], [11.63, 4.46, 8.25], [4.06, 3.39, 2.31], [8.12, 7.22, 4.95], [2.2, 9.3, 8.14], [8.29, 4.9, 7.11], [4.14, 8.87, 4.59], [4.79, 5.18, 5.11], [7.71, 11.94, 12.76], [4.82, 4.77, 11.71], [9.67, 1.96, 6.84], [9.14, 3.13, 10.16], [11.21, 5.56, 4.99], [3.74, 0.55, 8.72]], "Si": [[7.83, 8.08, 10.71], [0.18, 8.43, 0.44], [9.55, 3.62, 8.2], [12.65, 11.84, 1.7], [7.1, 10.01, 0.39], [10.08, 10.47, 9.1], [4.19, 4.7, 9.7], [12.6, 4.61, 6.24], [0.35, 10.15, 7.61], [9.59, 7.18, 0.42], [4.64, 5.35, 3.02]]}}, "density": {"method": "The volume that VASP's r²SCAN+rVV10 gave after the learned potential's quench.", "known_error": "It was about 4% under the measured density in 32 chalcogenide glasses and films.", "g_per_cm3": 4.18}, "thermal_conductivity": {"method": "Calculated by the harmonic theory of Allen and Feldman, in r²SCAN+rVV10 without spin, by our plane-wave PAW DFT code. That relaxed the cell's atoms again at its volume, to 0.003 eV/Å, and found its force constants by perturbation theory, at 420 eV and Γ. They were interpolated to 4×4×4 wavevectors, with the long-ranged forces of the Born charges. A mode's diffusivity sums its couplings to the others by the heat flux, and we gave that sum's delta function a Gaussian's standard deviation of 0.58 meV, which is four spacings of the lower half of the modes. The modes have Bose–Einstein statistics, and the structure is frozen at every temperature. Anharmonicity, the long free paths of sound waves, any electrons' heat and a film's interfaces are left out.", "known_error": "It usually reads low, and it failed its check on changes. For about 35 chalcogenide glasses and films at room temperature, it gave a median of about 0.75 of the measured value, and 0.6 to 1.15 for eight in ten. Most bulk selenides read about 0.7, as did Ge₂Sb₂Te₅, the best-measured film, while one laboratory's films and two Te-rich glasses mostly read high. It followed the changes among bulk Ge–Ga–Se glasses, but among like tellurides it did worse than assuming none. Other temperatures are unchecked, and many such glasses soften or crystallise below 600 K.", "at_300_k_w_per_m_k": 0.232, "along_x_y_and_z_at_300_k_w_per_m_k": [0.237, 0.224, 0.236], "by_temperature_w_per_m_k": {"100 K": 0.184, "150 K": 0.209, "200 K": 0.221, "250 K": 0.228, "300 K": 0.232, "400 K": 0.237, "500 K": 0.239, "600 K": 0.241}}, "dielectric_response": {"method": "Perturbation theory in r²SCAN+rVV10 by our DFT code, on one shifted k-point, with the ions' part from the harmonic modes at Γ. One soft mode can dominate that part in a cell.", "known_error": "These weren't checked against measurements, and defect levels in a quenched cell's gap can inflate them. In 99 chalcogenide cells the electronic constant was a median 6% above that of a method in VASP, and the static one 9%.", "electronic_dielectric_constant": 7.89, "static_dielectric_constant": 14.8, "mean_born_charges_e": {"Ag": 1.08, "Ge": 2.26, "S": -1.95, "Si": 3.02}}, "run_times": ["r²SCAN+rVV10 relaxation, perturbation theory with a field and Allen–Feldman sums in our DFT code (100 atoms): 762 s on 16 vCPUs (AMD EPYC)."]}